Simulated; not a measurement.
{"formula": "Mn3Ga", "space_group": "P4mm", "property": "orbital make-up of the electronic states", "method": {"name": "r²SCAN, with Löwdin's projections of the states", "program": "our DFT code", "known_error": "In our tests on 61 crystals, our DFT code and VASP agreed within 0.05 eV on a centre and 1 point on a share nine times in ten, but another choice of orbitals often changes a share by 10 to 60% of itself, and typically moves a centre by 0.1 eV, or by 0.3 for an early metal's d and 0.7 for a metal's p."}, "notes": ["Our DFT code projects the states on free atoms' orbitals, made orthogonal by Löwdin's method, and our own script averages over energy, so counts and shares are approximate.", "A shell's centre is the mean energy of the middle 80% of its filled states, over all its element's atoms, and its marks are the means around their 10% and 90% points. Its count includes its share of the bonds, so a formally empty shell has one too.", "Energies are from the Fermi level, and states are counted down to −12 eV, or −17 for Ga 4s and Ga 4p. A shell may have gaps between its marks, so its centre is a mean and needn't be a level. Weight in a distant band can pull a mark far out, and the centre too.", "Densities of states are of both spins, and are converged to about 5%, except beside narrow peaks and in dips. Those at the Fermi level are averaged over about 0.1 eV, so beside a steep edge they take in its tail.", "The rest of the states lies in shells that aren't named, such as most elements' outer s, or in no orbital, as between the atoms. Most metals' empty p shells aren't projected on, so their neighbours' counts and shares take in part of that weight.", "The remaining notes are on the crystal's structure and ground state.", "r²SCAN can give a metal moments that are too large, or that the real one lacks, and can choose the wrong order.", "r²SCAN's large moments on Mn made several metals' volumes over 5% too large in our tests."], "caution": "The crystal's structure or ground state is in some doubt; see the notes after the results.", "structure": {"cell": {"a": 3.852, "c": 3.842}, "sites": [["Mn", "1a", 0, 0, 0], ["Mn", "2c", 0.5, 0, 0.4814], ["Ga", "1b", 0.5, 0.5, 0.9648]], "relaxed_in": "r²SCAN", "starting_structure": "a calculated one from the Alexandria database"}, "values": {"filled_shells": {"Mn 3d": {"electrons_per_atom": 5.7, "centre_eV": -2.72, "lower_mark_eV": -4.3, "upper_mark_eV": -0.8}, "Ga 4s": {"electrons_per_atom": 1.4, "centre_eV": -7.12, "lower_mark_eV": -9.0, "upper_mark_eV": -2.6}, "Ga 4p": {"electrons_per_atom": 2.9, "centre_eV": -3.26, "lower_mark_eV": -6.0, "upper_mark_eV": -0.6}}, "states_at_the_fermi_level_per_eV_per_atom": 0.73, "mean_states_per_eV_per_atom_in_ranges_from_the_fermi_level": {"−1.5 to 0 eV": 0.72, "−0.3 to 0 eV": 0.76, "0 to 0.3 eV": 0.76, "0 to 1.5 eV": 0.71}, "shares_at_the_fermi_level_percent": {"Mn 3d": 78, "Ga 4p": 10, "Ga 4s": 1, "the rest": 11}, "states_at_the_fermi_level_per_eV_per_atom_of_its_element": {"Mn 3d": 0.76, "Ga 4s": 0.03, "Ga 4p": 0.29}}, "ground_state": {"method": "r²SCAN", "program": "our DFT code", "energy_above_hull_meV_per_atom": 47, "magnetic_order": "antiferromagnetic", "kind_of_order_is_decided_in_this_method": false}, "notes_on_the_results": {"notes": ["Within 1.5 eV of the Fermi level the density of states, per eV and atom and averaged over about 0.1 eV, is highest (0.94) at +1.45 eV. Within 1.5 eV of the Fermi level it is lowest (0.47) at +0.60 eV.", "The remaining notes are on the crystal's structure and ground state.", "The crystal's relaxation moved far from the starting structure.", "The crystal's relaxation began in space group Pmm2 with 4 atoms in the primitive cell, and ended within 0.03 Å of the higher symmetry of space group P4mm.", "The crystal lies 47 meV per atom above another structure of this formula, one from the Materials Project in space group I4/mmm.", "Another structure of this formula, one from the Materials Project in space group P6_3/mmc, lies 28 meV per atom below the crystal.", "The magnetic order is undecided, since the lowest states are too close to rank with confidence."]}, "run_times": {"this_property": ["Our DFT code, r²SCAN single point with density of states (8 atoms, 405 k-points, 2,601-point k-mesh for the density of states, spin-polarised): 22 s on 16 vCPUs (AMD EPYC)."]}}